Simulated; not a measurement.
{"formula": "V3Cr3B8", "space_group": "Pmm2", "property": "plasma frequency and Fermi velocity", "method": {"name": "r²SCAN", "program": "The DFT code and BoltzTraP2 26.3.1", "known_error": "In our tests on 28 metals, its plasma frequencies missed the measured ones by 13% in the median and were mostly too high, most of all in the magnets Fe and FeSn, at 1.7 and 2.6 times the measured."}, "notes": ["BoltzTraP2 interpolated the bands from 1944 irreducible k-points. The sums over the Fermi surface are at 300 K, without spin–orbit coupling. The plasma frequency is Drude's, unscreened. All electrons are taken to have one mean free path λ, which isn't calculated. Correlations that make electrons heavier are left out.", "These are the figures of the magnetic order that is given, and can change much with that order.", "The remaining notes are on the crystal's structure and ground state.", "r²SCAN puts the magnetic metals Cr, Fe and Co too low in energy beside many of their compounds, so one that has been made can seem unstable, most of all where that element is among its competing phases.", "r²SCAN can give a metal moments that are too large, or that the real one lacks, and can choose the wrong order."], "values": {"plasma_frequency_eV": 2.64, "rms_fermi_velocity_1e5_m_per_s": 2.46, "resistivity_times_mean_free_path_1e-16_ohm_m2": 19.0, "lowest_plasma_frequency_eV": 2.3, "highest_plasma_frequency_eV": 3.0, "resistivity_times_mean_free_path_along_best_axis_1e-16_ohm_m2": 14.6, "resistivity_times_mean_free_path_along_worst_axis_1e-16_ohm_m2": 25.1}, "structure": {"cell": {"a": 2.952, "b": 2.983, "c": 13.01}, "sites": [["V", "1a", 0, 0, 0], ["V", "1b", 0, 0.5, 0.3111], ["V", "1c", 0.5, 0, 0.8103], ["Cr", "1a", 0, 0, 0.625], ["Cr", "1d", 0.5, 0.5, 0.1233], ["Cr", "1d", 0.5, 0.5, 0.497], ["B", "1a", 0, 0, 0.1736], ["B", "1a", 0, 0, 0.4511], ["B", "1b", 0, 0.5, 0.7432], ["B", "1b", 0, 0.5, 0.8761], ["B", "1c", 0.5, 0, 0.2452], ["B", "1c", 0.5, 0, 0.3782], ["B", "1d", 0.5, 0.5, 0.6702], ["B", "1d", 0.5, 0.5, 0.9483]], "relaxed_in": "r²SCAN", "starting_structure": "a calculated one from the Materials Project"}, "ground_state": {"method": "r²SCAN", "program": "dft", "energy_above_hull_meV_per_atom": 4, "magnetic_order": "antiferromagnetic"}, "notes_on_the_results": {"notes": ["The plasma frequency is 3.00 eV along a, 2.58 along b and 2.30 along c, with a root mean square of 2.64. On their own k-mesh, these sums have 0.36 states per eV and atom at the Fermi level.", "The resistivity times λ is 14.6 × 10⁻¹⁶ Ω m² along a, 20.1 along b and 25.1 along c, with a harmonic mean of 19.0."]}, "run_times": {"this_property": ["r²SCAN single point with band energies, 12 runs (28 atoms, 420 k-points, spin-polarised): from 2.1 min (bands at 110 k-points) to 3.8 min (bands at 362 k-points) on 16 vCPUs (AMD EPYC), summing to 38 min.", "BoltzTraP2, band interpolation and Boltzmann transport, 4 runs (28 atoms): from 7 s (24 bands, 110 irreducible k-points) to 32 s (26 bands, 1,944 irreducible k-points) on 4 vCPUs (AMD EPYC), summing to 60 s.", "Together these used 10 vCPU-hours."]}}